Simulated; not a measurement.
{"formula": "C24H24N6O8S2Zn", "space_group": "P-1", "property": "band gap", "method": {"name": "HSE06, without phonons or spin–orbit coupling, but for the values that name the coupling", "program": "dft", "known_error": "In our tests on 150 semiconductors to which it gave 1 to 4 eV, HSE06 missed the measured gap by 0.3 eV on average, and was up to about 1 eV too narrow in ionic ones."}, "notes": ["Coordinates of k are in the reciprocal axes of the conventional cell."], "structure": {"cell": {"a": 5.848, "b": 6.85, "c": 15.233, "alpha": 100.96, "beta": 99.56, "gamma": 96.75}, "sites": [["N", "2i", 0.1753, 0.7606, 0.5305], ["N", "2i", 0.2508, 0.2492, 0.0838], ["N", "2i", 0.3888, 0.7428, 0.5508], ["H", "2i", 0.0491, 0.3584, 0.2267], ["H", "2i", 0.1757, 0.3753, 0.0797], ["H", "2i", 0.211, 0.6803, 0.9672], ["H", "2i", 0.1818, 0.8662, 0.6947], ["H", "2i", 0.2574, 0.3261, 0.5505], ["H", "2i", 0.2137, 0.3539, 0.3876], ["H", "2i", 0.2796, 0.8498, 0.2465], ["H", "2i", 0.3626, 0.8042, 0.0574], ["H", "2i", 0.3843, 0.2509, 0.0485], ["H", "2i", 0.3497, 0.8696, 0.8554], ["H", "2i", 0.4136, 0.3523, 0.7159], ["H", "2i", 0.4354, 0.8645, 0.4104], ["Zn", "1a", 0, 0, 0], ["C", "2i", 0.0753, 0.2554, 0.7435], ["C", "2i", 0.0991, 0.7626, 0.4382], ["C", "2i", 0.1416, 0.2909, 0.5959], ["C", "2i", 0.1638, 0.8081, 0.2909], ["C", "2i", 0.2175, 0.3103, 0.2443], ["C", "2i", 0.2288, 0.3038, 0.6876], ["C", "2i", 0.2509, 0.8161, 0.3817], ["C", "2i", 0.3099, 0.3091, 0.3339], ["C", "2i", 0.3424, 0.249, 0.1762], ["C", "2i", 0.349, 0.8163, 0.7123], ["C", "2i", 0.4428, 0.8178, 0.8018], ["C", "2i", 0.4707, 0.7499, 0.6434], ["O", "2i", 0.0781, 0.4478, 0.908], ["O", "2i", 0.0871, 0.0893, 0.8825], ["O", "2i", 0.2725, 0.82, -0.0002], ["O", "2i", 0.4349, 0.32, 0.8767], ["S", "2i", 0.1793, 0.2807, 0.861]], "relaxed_in": "r²SCAN+rVV10", "starting_structure": "a measured one from the Crystallography Open Database"}, "values": {"band_gap_eV": 2.73, "gap_type": "indirect", "valence_top_at": "zone-boundary point k = (0, 0.5, 0)", "conduction_bottom_at": "zone-boundary point k = (−0.5, 0.5, 0.5)", "least_direct_gap_eV": 2.83, "least_direct_gap_at": "zone-boundary point k = (0, 0.5, 0)", "band_gap_with_spin_orbit_eV": 2.73}, "ground_state": {"method": "r²SCAN+rVV10", "program": "dft", "energy_above_hull_meV_per_atom": 241, "band_gap_eV": 1.89, "magnetic_order": "none"}, "notes_on_the_results": {"notes": ["Spin–orbit coupling doesn't change the gap in r²SCAN on this structure, and so is taken not to change HSE06's."]}, "run_times": {"this_property": ["HSE06 single point with band energies (65 atoms, 24 k-points, bands at 4 k-points): 42 s on 32 vCPUs (AMD EPYC).", "r²SCAN single point, 2 runs (65 atoms): 13 s (24 k-points) and 28 s (72 k-points) on 16 vCPUs (AMD EPYC).", "r²SCAN single point with band energies, 3 runs (65 atoms, 24 k-points): from 12 s (bands at 15 k-points) to 29 s (bands at 80 k-points) on 16 vCPUs (AMD EPYC), summing to 61 s.", "r²SCAN+SOC single point with band energies (65 atoms, 24 k-points, with a search for the band edges over many further k-points): 38 s on 16 vCPUs (AMD EPYC).", "Together these used 60 vCPU-minutes.", "Of these, the runs added for a study of the band edges with spin–orbit coupling (methods run: r²SCAN, r²SCAN+SOC) used 37 vCPU-minutes.", "A calculation may also rest on runs that weren't added for it."]}}